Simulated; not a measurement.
{"material": "amorphous C₆₃Si₁₆H₁₄N₇ at 2.438 g/cm³", "family": "covalent amorphous films", "design": {"base": "C", "second": "N", "second_percent": 7, "third": "H", "third_percent": 14, "fourth": "Si", "fourth_percent": 16, "packing": 85}, "nominal_atomic_percent": {"C": 63.0, "H": 14.0, "N": 7.0, "Si": 16.0}, "method": "One cell of this glass, which learned potentials quenched from the melt and DFT then relaxed. One cell's values scatter about the glass's. Springs hindered gas molecules from forming while it was hot, and where there is Si they also hinder any O from bonding to C or H. The density is an input. So fast a quench leaves far more dangling bonds than a real film has, and the composition may really crystallise or unmix. VASP then calculated the cells in r²SCAN+rVV10 at one k-point, without spin. A learned potential proposes how the ions follow a strain or a field, and directions in which it slides are pinned. That can leave one cell's modulus a fifth too high. The moduli are Voigt's averages, an upper bound. Neighbours are counted within 0.4 Å of the sum of their covalent radii but not across four-membered rings, and their means are over the atoms other than hydrogen. The mean bond length averages each kind of bond's median, and leaves out bonds to hydrogen. The formation energy is from the elements' crystals and molecules, with no correction. The electrons' responses are plain r²SCAN's. The spectrum is of independent electrons on a finer mesh, with the empty bands raised by HSE06's shift. The index is at 633 nm, from ε∞ in a finite field, with that spectrum's dispersion.", "check_against_measurements": {"summary": "Against measurements on deposited films, at their measured densities, this method's mean error, and its root-mean-square error in a change, were: Young's modulus 15% high and 31% (9 cases, and 4 with no value); index 31% high and 76% (10 cases, and 7 with no value); dielectric constant κ 4% low and 23% (13 cases, and 1 with no value). Over amorphous materials of all sorts, they were 1% high and 2% for 50 bond lengths, and 1% high and 13% for 53 coordination numbers. The index did no better than predicting no change. No formation energy or thermal conductivity was compared.", "properties": {"Young's modulus": {"bar": "missed, with an error in a change of 31%, against a bar of 22% and 143% for predicting no change", "least_change_taken_as_resolved": "37%"}, "dielectric constant κ": {"bar": "missed, with an error in a change of 23%, against a bar of 15% and 40% for predicting no change", "least_change_taken_as_resolved": "27%"}, "mean bond length": {"bar": "missed, with an error in a change of 2.7% among films, against a bar of 2% and 22% for predicting no change", "least_change_taken_as_resolved": "4%"}, "mean coordination number": {"bar": "missed, with an error in a change of 13% (15% among films), against a bar of 10% and 69% for predicting no change", "least_change_taken_as_resolved": "17%"}}, "failed": {"refractive index": "an error in a change of 76%, against a bar of 3.5% and 18% for predicting no change"}}, "atoms_in_the_cell": {"C": 69, "H": 15, "N": 7, "Si": 18}, "density_g_per_cm3": 2.438, "youngs_modulus_gpa": 203.79, "mean_coordination": 3.372, "mean_bond_length_angstrom": 1.622, "formation_energy_ev_per_atom": 0.232, "pressure_gpa": 5.041, "bulk_modulus_gpa": 150.068, "shear_modulus_gpa": 80.001, "hse06_gap_between_levels_at_gamma_ev": 0.463, "failures": ["It gave no response to a field. Its gap in r²SCAN is under 0.25 eV, which is too narrow for a finite field."], "structure_from_the_learned_potential": {"cubic_cell_side_angstrom": 9.953, "positions_angstrom": {"C": [[9.741, 8.053, 7.545], [6.055, 8.756, 9.787], [7.514, 8.138, 6.386], [6.416, 9.565, 0.843], [2.156, 4.139, 5.291], [6.122, 0.225, 6.251], [9.923, 9.546, 7.133], [7.866, 1.448, 0.734], [7.784, 0.096, 0.891], [0.829, 4.755, 5.192], [2.898, 7.81, 5.047], [4.701, 4.423, 8.52], [5.644, 0.297, 1.954], [6.018, 2.773, 6.828], [4.367, 4.175, 6.145], [2.223, 2.369, 0.364], [3.089, 1.676, 8.017], [3.671, 6.432, 9.536], [5.653, 1.773, 1.532], [4.766, 2.762, 1.957], [9.077, 6.368, 5.851], [5.964, 4.196, 4.255], [3.926, 2.278, 3.101], [2.555, 1.404, 1.267], [9.921, 3.422, 1.985], [6.846, 6.244, 5.06], [7.374, 9.553, 6.536], [2.75, 1.705, 2.678], [0.938, 7.099, 0.084], [5.22, 3.927, 9.795], [2.095, 2.136, 8.868], [2.828, 5.557, 7.358], [9.628, 3.227, 6.225], [0.465, 5.88, 5.849], [4.078, 7.223, 5.363], [5.566, 1.532, 6.396], [7.531, 3.966, 9.085], [5.972, 5.627, 4.038], [9.039, 9.241, 0.921], [8.131, 5.747, 5.066], [3.054, 2.013, 6.647], [5.041, 3.806, 7.28], [0.856, 2.832, 6.872], [6.659, 2.172, 0.633], [5.21, 7.957, 5.641], [7.191, 3.549, 6.29], [1.647, 1.359, 3.593], [0.893, 2.543, 8.237], [6.502, 7.392, 5.757], [7.24, 3.582, 4.673], [2.034, 2.83, 6.151], [8.668, 0.295, 6.481], [8.565, 3.28, 8.348], [4.095, 1.489, 5.72], [0.214, 0.212, 0.74], [4.862, 3.59, 4.865], [6.496, 3.312, 9.78], [8.439, 4.476, 4.33], [5.057, 9.329, 5.786], [3.855, 0.009, 5.446], [9.723, 3.755, 4.82], [4.521, 3.883, 1.082], [9.692, 2.775, 8.981], [3.713, 5.462, 8.435], [8.487, 3.326, 6.944], [8.753, 7.49, 6.61], [3.116, 4.777, 6.231], [4.3, 2.382, 4.482], [2.755, 9.2, 4.993]], "H": [[2.516, 8.313, 7.945], [4.618, 9.895, 2.069], [6.805, 8.704, 8.996], [2.074, 7.167, 4.755], [6.333, 6.301, 9.353], [2.583, 3.983, 4.3], [1.994, 1.558, 4.614], [4.953, 5.978, 4.055], [0.828, 9.616, 6.459], [7.315, 2.548, 4.322], [3.981, 1.201, 8.412], [0.248, 0.19, 8.003], [4.126, 6.168, 5.419], [6.932, 4.571, 6.57], [8.588, 1.294, 6.885]], "N": [[9.786, 6.552, 2.653], [5.037, 6.756, 1.696], [1.907, 8.499, 2.334], [7.3, 7.983, 2.89], [9.704, 9.095, 3.888], [2.288, 5.426, 2.037], [7.593, 5.496, 1.557]], "Si": [[1.946, 9.605, 0.908], [8.929, 4.972, 2.524], [1.157, 6.467, 7.396], [3.813, 5.572, 1.288], [6.516, 6.472, 2.466], [9.005, 8.115, 2.627], [1.327, 6.889, 1.878], [0.48, 5.354, 9.368], [1.44, 9.471, 3.711], [9.277, 7.794, 9.463], [2.478, 7.892, 9.379], [8.751, 0.492, 4.467], [0.083, 2.384, 3.535], [9.576, 2.005, 0.683], [1.499, 4.046, 1.084], [6.771, 9.57, 3.364], [8.083, 5.583, 9.799], [5.264, 7.168, 0.03]]}}, "structure_relaxed_by_dft": {"cubic_cell_side_angstrom": 9.953, "positions_angstrom": {"C": [[9.738, 8.066, 7.571], [6.054, 8.779, 9.68], [7.51, 8.142, 6.419], [6.366, 9.521, 0.806], [2.147, 4.129, 5.295], [6.134, 0.243, 6.293], [9.946, 9.549, 7.128], [7.82, 1.403, 0.749], [7.744, 0.024, 1.127], [0.826, 4.765, 5.199], [2.904, 7.82, 5.098], [4.72, 4.454, 8.499], [5.543, 0.246, 1.875], [6.037, 2.796, 6.857], [4.377, 4.206, 6.113], [2.218, 2.378, 0.357], [3.078, 1.66, 8.013], [3.665, 6.437, 9.536], [5.593, 1.713, 1.461], [4.79, 2.741, 1.95], [9.074, 6.37, 5.872], [5.955, 4.209, 4.221], [3.912, 2.28, 3.075], [2.502, 1.419, 1.282], [9.896, 3.394, 1.979], [6.845, 6.255, 5.078], [7.377, 9.567, 6.557], [2.725, 1.735, 2.684], [0.932, 7.11, 0.064], [5.218, 3.92, 9.777], [2.082, 2.121, 8.865], [2.821, 5.557, 7.361], [9.626, 3.244, 6.224], [0.464, 5.883, 5.869], [4.083, 7.234, 5.421], [5.57, 1.57, 6.386], [7.521, 3.946, 9.093], [5.967, 5.653, 4.054], [9.021, 9.179, 0.973], [8.13, 5.767, 5.068], [3.037, 2.003, 6.648], [5.057, 3.85, 7.256], [0.844, 2.813, 6.86], [6.625, 2.101, 0.565], [5.209, 7.972, 5.709], [7.194, 3.567, 6.293], [1.652, 1.356, 3.611], [0.88, 2.511, 8.226], [6.501, 7.394, 5.802], [7.238, 3.589, 4.651], [2.024, 2.821, 6.142], [8.685, 0.299, 6.477], [8.561, 3.268, 8.357], [4.105, 1.513, 5.732], [0.179, 0.209, 0.783], [4.833, 3.605, 4.811], [6.487, 3.276, 9.75], [8.437, 4.495, 4.323], [5.055, 9.34, 5.872], [3.867, 0.026, 5.478], [9.716, 3.775, 4.82], [4.567, 3.889, 1.073], [9.685, 2.754, 8.975], [3.732, 5.49, 8.417], [8.491, 3.356, 6.947], [8.755, 7.504, 6.625], [3.11, 4.77, 6.228], [4.292, 2.396, 4.467], [2.776, 9.209, 5.009]], "H": [[2.619, 8.386, 7.956], [4.534, 9.835, 2.071], [6.893, 8.644, 8.987], [2.069, 7.183, 4.815], [6.328, 6.329, 9.316], [2.553, 3.999, 4.288], [1.979, 1.532, 4.64], [4.948, 6.014, 4.047], [0.841, 9.592, 6.431], [7.34, 2.558, 4.289], [3.982, 1.195, 8.405], [0.284, 0.205, 7.986], [4.155, 6.18, 5.458], [6.927, 4.597, 6.54], [8.601, 1.3, 6.88]], "N": [[9.808, 6.503, 2.639], [5.048, 6.782, 1.682], [1.922, 8.477, 2.341], [7.32, 7.967, 2.922], [9.733, 9.071, 3.917], [2.306, 5.403, 2.034], [7.58, 5.496, 1.548]], "Si": [[1.906, 9.604, 0.93], [8.92, 4.945, 2.498], [1.131, 6.436, 7.45], [3.83, 5.578, 1.281], [6.519, 6.494, 2.478], [9.04, 8.063, 2.657], [1.344, 6.871, 1.866], [0.428, 5.342, 9.4], [1.465, 9.463, 3.717], [9.244, 7.822, 9.482], [2.486, 7.909, 9.368], [8.768, 0.473, 4.47], [0.083, 2.376, 3.553], [9.545, 1.979, 0.684], [1.483, 4.041, 1.078], [6.998, 9.681, 3.01], [8.06, 5.613, 9.784], [5.258, 7.2, 9.951]]}}, "run_times": ["melt and quenches on learned NEPs in LAMMPS, and an anneal on PET-MAD-S 1.6, 6 runs (109 to 114 atoms): 6,847 to 7,108 s each on 4 vCPUs (AMD EPYC).", "r²SCAN+rVV10 relaxation in VASP, 4 runs (109 to 113 atoms): 356 to 816 s each on 16 vCPUs (AMD EPYC).", "a step, with no result, 2 runs: 33 to 3,950 s each on 16 vCPUs (AMD EPYC, Intel Xeon).", "r²SCAN+rVV10 elastic constants in VASP, 4 runs (109 to 113 atoms): 471 to 739 s each on 16 vCPUs (AMD EPYC, Intel Xeon).", "HSE06 levels in VASP, 2 runs (109 to 113 atoms): 103 to 107 s each on 16 vCPUs (AMD EPYC, Intel Xeon).", "r²SCAN optical spectrum in VASP, 2 runs (109 to 113 atoms): 267 to 478 s each on 16 vCPUs (AMD EPYC, Intel Xeon)."]}